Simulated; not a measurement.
{"formula": "La2PdAgZn4", "space_group": "Amm2", "property": "plasma frequency and Fermi velocity", "method": {"name": "r²SCAN", "program": "The DFT code and BoltzTraP2 26.3.1", "known_error": "In our tests on 28 metals, its plasma frequencies missed the measured ones by 13% in the median and were mostly too high, most of all in the magnets Fe and FeSn, at 1.7 and 2.6 times the measured."}, "notes": ["BoltzTraP2 interpolated the bands from 548 irreducible k-points. The sums over the Fermi surface are at 300 K, without spin–orbit coupling. The plasma frequency is Drude's, unscreened. All electrons are taken to have one mean free path λ, which isn't calculated. Correlations that make electrons heavier are left out."], "structure": {"cell": {"a": 7.032, "b": 4.587, "c": 10.037}, "sites": [["La", "2a", 0, 0, 0], ["La", "2b", 0.5, 0, 0.1666], ["Pd", "2a", 0, 0, 0.2856], ["Ag", "2b", 0.5, 0, 0.8721], ["Zn", "4c", 0.1828, 0, 0.711], ["Zn", "4c", 0.3114, 0, 0.4506]], "relaxed_in": "r²SCAN", "starting_structure": "a calculated one from the Open Quantum Materials Database"}, "values": {"plasma_frequency_eV": 3.61, "rms_fermi_velocity_1e5_m_per_s": 4.66, "resistivity_times_mean_free_path_1e-16_ohm_m2": 18.9, "lowest_plasma_frequency_eV": 3.03, "highest_plasma_frequency_eV": 4.09, "resistivity_times_mean_free_path_along_best_axis_1e-16_ohm_m2": 15.4, "resistivity_times_mean_free_path_along_worst_axis_1e-16_ohm_m2": 25.0}, "ground_state": {"method": "r²SCAN", "program": "dft", "energy_above_hull_meV_per_atom": 22, "magnetic_order": "none"}, "notes_on_the_results": {"notes": ["The plasma frequency is 4.09 eV along b, 3.62 along a and 3.03 along c, with a root mean square of 3.61. On their own k-mesh, these sums have 0.46 states per eV and atom at the Fermi level.", "The resistivity times λ is 15.4 × 10⁻¹⁶ Ω m² along b, 18.5 along a and 25.0 along c, with a harmonic mean of 18.9."]}, "run_times": {"this_property": ["r²SCAN single point with band energies (8 atoms, 288 k-points, bands at 90 k-points): 30 s on 4 vCPUs (AMD EPYC).", "r²SCAN single point with band energies, 4 runs (8 atoms, 288 k-points): from 20 s (bands at 240 k-points) to 27 s (bands at 320 k-points) on 16 vCPUs (AMD EPYC), summing to 92 s.", "BoltzTraP2, band interpolation and Boltzmann transport, 3 runs (8 atoms, 6 bands): from 4 s (90 irreducible k-points) to 5 s (548 irreducible k-points) on 4 vCPUs (AMD EPYC), summing to 13 s.", "Together these used 27 vCPU-minutes."]}}